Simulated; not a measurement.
{"formula": "Zn2Mo3O8", "space_group": "P6_3mc", "property": "the band gap in LAK, TASK, mTASK or HLE17, semilocal stand-ins for a hybrid", "method": {"name": "a meta-GGA made for gaps, starting from the crystal as relaxed in r²SCAN+U (U = 2.7 eV on Mo)", "program": "VASP 6.6.1", "settings": {"functional": "mTASK"}, "run_in": "mTASK", "in_general": "Each meta-GGA is self-consistent on the ground state's structure and magnetic order, without spin–orbit coupling. Against measured gaps, our mean signed errors for s–p semiconductors and for insulators over 4.5 eV were: TASK +0.1 and −0.5 eV, mTASK +0.4 and +0.5, LAK −0.2 and −2.4, HLE17 −0.3 and −1.7, and r²SCAN −0.6 and −2.5. All were low for oxides with empty d shells, and TASK averaged −0.7 in oxides and fluorides. VASP gives the levels, and our own scripts find the band edges. Any check in GPAW calls Libxc through a wrapper of our own for LAK and HLE17, and makes some of its PAW files afresh."}, "structure": {"cell": {"a": 5.773, "c": 9.91}, "sites": [["Zn", "2b", "1/3", "2/3", 0], ["Zn", "2b", "1/3", "2/3", 0.4318], ["Mo", "6c", 0.1454, 0.8546, 0.6982], ["O", "2a", 0, 0, 0.0554], ["O", "2b", "1/3", "2/3", 0.8039], ["O", "6c", 0.1669, 0.8331, 0.3146], ["O", "6c", 0.4882, 0.5118, 0.5831]], "relaxed_in": "r²SCAN+U (U = 2.7 eV on Mo)", "starting_structure": "a measured one from the Crystallography Open Database"}, "values": {"band_gap_in_mTASK_in_eV": 2.19, "excess_of_the_least_direct_gap_over_the_band_gap_in_mTASK_in_eV": 0}, "notes_on_the_results": {"notes": ["Band gap in mTASK, by VASP, on the structure that r²SCAN+U gave: 2.19 eV, direct, at M.", "Band gap in r²SCAN+U itself, by our DFT code in the ground state: 2.40 eV, direct, at M."]}, "run_times": {"this_calculation": ["VASP, mTASK ground state and band-edge search (26 atoms, 48 k-points): 17 min on 16 vCPUs (Intel Xeon)."]}}